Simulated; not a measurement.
{"formula": "Ru2GaB", "space_group": "Cmcm", "property": "orbital make-up of the electronic states", "method": {"name": "r²SCAN, with Löwdin's projections of the states", "program": "our DFT code", "known_error": "In our tests on 61 crystals, our DFT code and VASP agreed within 0.05 eV on a centre and 1 point on a share nine times in ten, but another choice of orbitals often changes a share by 10 to 60% of itself, and typically moves a centre by 0.1 eV, or by 0.3 for an early metal's d and 0.7 for a metal's p."}, "notes": ["Our DFT code projects the states on free atoms' orbitals, made orthogonal by Löwdin's method, and our own script averages over energy, so counts and shares are approximate.", "A shell's centre is the mean energy of the middle 80% of its filled states, over all its element's atoms, and its marks are the means around their 10% and 90% points. Its count includes its share of the bonds, so a formally empty shell has one too.", "Energies are from the Fermi level, and states are counted down to −12 eV, or −17 for Ga 4s, Ga 4p and B 2p. A shell may have gaps between its marks, so its centre is a mean and needn't be a level. Weight in a distant band can pull a mark far out, and the centre too.", "Densities of states are of both spins, and are converged to about 5%, except beside narrow peaks and in dips. Those at the Fermi level are averaged over about 0.1 eV, so beside a steep edge they take in its tail.", "The rest of the states lies in shells that aren't named, such as most elements' outer s, or in no orbital, as between the atoms. Most metals' empty p shells aren't projected on, so their neighbours' counts and shares take in part of that weight."], "structure": {"cell": {"a": 2.952, "b": 10.753, "c": 5.954}, "sites": [["Ru", "8f", 0, 0.1426, 0.003], ["Ga", "4c", 0, 0.4938, 0.25], ["B", "4c", 0, 0.7133, 0.25]], "relaxed_in": "r²SCAN", "starting_structure": "a calculated one from the Open Quantum Materials Database"}, "values": {"filled_shells": {"Ru 4d": {"electrons_per_atom": 7.3, "centre_eV": -3.08, "lower_mark_eV": -6.3, "upper_mark_eV": -0.9}, "Ga 4s": {"electrons_per_atom": 0.9, "centre_eV": -7.98, "lower_mark_eV": -10.7, "upper_mark_eV": -4.0}, "Ga 4p": {"electrons_per_atom": 2.0, "centre_eV": -4.67, "lower_mark_eV": -9.1, "upper_mark_eV": -1.7}, "B 2p": {"electrons_per_atom": 2.3, "centre_eV": -4.46, "lower_mark_eV": -7.3, "upper_mark_eV": -1.9}}, "states_at_the_fermi_level_per_eV_per_atom": 0.31, "mean_states_per_eV_per_atom_in_ranges_from_the_fermi_level": {"−1.5 to 0 eV": 0.61, "−0.3 to 0 eV": 0.28, "0 to 0.3 eV": 0.46, "0 to 1.5 eV": 0.43}, "shares_at_the_fermi_level_percent": {"Ru 4d": 83, "Ga 4p": 6, "B 2p": 6, "Ga 4s": 1, "the rest": 5}, "states_at_the_fermi_level_per_eV_per_atom_of_its_element": {"Ru 4d": 0.52, "Ga 4s": 0.008, "Ga 4p": 0.075, "B 2p": 0.071}}, "ground_state": {"method": "r²SCAN", "program": "our DFT code", "energy_above_hull_meV_per_atom": 0, "magnetic_order": "none"}, "notes_on_the_results": {"notes": ["Within 1.5 eV of the Fermi level the density of states, per eV and atom and averaged over about 0.1 eV, is highest (1.01) at −1.25 eV. Within 1.5 eV of the Fermi level it is lowest (0.28) at −0.15 eV."]}, "run_times": {"this_property": ["Our DFT code, r²SCAN single point with density of states (8 atoms, 864 k-points, 5,819-point k-mesh for the density of states): 25 s on 16 vCPUs (AMD EPYC)."]}}